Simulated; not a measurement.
{"formula": "Ag9Zn2Al", "space_group": "P4/mmm", "property": "optical response and colour of a metal", "method": {"name": "r²SCAN", "program": "dft", "known_error": "In our tests on 21 metals, its reflectance near 633 nm missed the measured one by 4 percentage points in the median, but by 19 to 28 in copper, TiN and AuAl₂, and in an earlier test by 38 in VN."}, "notes": ["The spectrum is that of independent particles, without local fields or spin–orbit coupling. The free electrons' damping isn't calculated, but taken as 0.1 eV. The transitions between bands are smeared by 0.1 eV, and their lifetimes, which would smooth peaks and dips, are left out.", "A reflectance is a flat surface's at normal incidence, and the colour is that of its mirror reflection in daylight. They and ε are means over polarisations. The film is free-standing and has that mean ε, and the sunlight is AM1.5G. The sphere is far smaller than the wavelength, and a value for a range is a mean over photon energy. The dip is the lowest clear local minimum from 390 to 750 nm, and its place is only rough.", "r²SCAN puts the filled d bands of Ag too high, so any transitions from them begin too low, in a true metal by some tenths of an eV.", "The lowest plasmon is taken as the first energy at which ε₁ rises through zero with an ε₂ under 2, or under 5 if that zero is sharp."], "values": {"unscreened_plasma_energy_of_free_electrons_eV": 7.82, "least_unscreened_plasma_energy_over_polarisations_eV": 7.58, "polarisation_of_plasmon_and_onset": "none, as they are those of the mean ε", "lowest_plasmon_eV": null, "interband_onset_eV": null, "reflectance_percent": {"450 nm": 72, "550 nm": 77, "633 nm": 81, "650 nm": 84}, "permittivity_at_633_nm": {"ε1": -14, "ε2": 6.7}, "dip_in_reflectance": {"wavelength_nm": 580, "reflectance_percent": 75}, "interband_ε2": {"0.5 eV": 91, "0.75 eV": 29, "1 eV": 12, "1.25 eV": 6.3, "1.5 eV": 3.7, "2 eV": 6.6, "3 eV": 4.1, "5 eV": 3.8}, "plasmonic_quality_−ε1/ε2_at_633_nm": 2.1, "colour_CIELAB": {"L*": 91, "a*": -2, "b*": 4, "C*": 4}, "sunlight_absorbed_by_an_opaque_piece_percent": 15, "daylight_through_a_10_nm_film_percent": 37, "width_of_hyperbolic_range_eV": 0.0, "absorption_of_a_small_sphere_in_water_um2_per_um3": {"400 to 700 nm": 27, "700 to 1350 nm": 0.94}, "mean_interband_ε2_from_800_to_2500_nm": 21}, "structure": {"cell": {"a": 4.044, "c": 12.135}, "sites": [["Ag", "1a", 0, 0, 0], ["Ag", "2e", 0, 0.5, 0.5], ["Ag", "2g", 0, 0, 0.3341], ["Ag", "4i", 0, 0.5, 0.1671], ["Zn", "2h", 0.5, 0.5, 0.3338], ["Al", "1c", 0.5, 0.5, 0]], "relaxed_in": "r²SCAN", "starting_structure": "a calculated one from the Alexandria database"}, "ground_state": {"method": "r²SCAN", "program": "dft", "energy_above_hull_meV_per_atom": 30, "magnetic_order": "none"}, "notes_on_the_results": {"notes": ["The free electrons' plasma energy is 7.82 eV (7.9 across c and 7.6 along c). The mean ε₁ first rises through zero at 7.37 eV, but with an ε₂ of 2.4 that is too damped to count as a plasmon. With such a loss a zero counts only if its width is under a fifth of its energy, and this one's width is more than that energy. The mean ε has no plasmon up to 23 eV.", "Up to 8 eV, the mean ε₂ of the transitions between bands has local peaks of 8.3 at 2.2 eV and 5.6 at 3.5 eV. It is already over 1 at 0.3 eV, the lowest energy that is looked at, so no onset is given.", "At 633 nm, depending on the polarisation, it reflects 82% across c and 79% along c, a contrast of 3 points.", "Between 0.5 and 5 eV, a small sphere of it in water absorbs with its most prominent peak at 3.12 eV, where its cross-section for each volume is 77 μm² per μm³ and ε is −4.2 + 4.0i for the polarisation that absorbs most. By 5 eV that cross-section has risen further, to 109. The sphere's plasmon needs ε₁ near −3.5 and a small ε₂."]}, "run_times": {"this_property": ["r²SCAN single point with independent-particle optics (12 atoms, 288 k-points, 163 bands, k·p interpolation between the k-points): 2.5 min on 4 vCPUs (Intel Xeon)."]}}